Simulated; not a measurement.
{"material": "TaCo₂Ga on 4H-SiC(0001)", "family": "contacts to silicon carbide", "design": {"semiconductor": "4H-SiC", "face": "(0001)", "contact": "TaCo2Ga"}, "name": "TaCo₂Ga on 4H-SiC(0001)", "semiconductor": "4H-SiC", "semiconductor_face": "(0001)", "contact": "TaCo2Ga", "contact_structure": "relaxed from COD 1524886", "contact_space_group": "Fm-3m", "spin": "parallel moments", "terminating_element": null, "segregated_element": null, "method": "Periodic cells of alternating semiconductor and contact, each with two interfaces and its own orientation of the contact, which takes the strain. The learned potential PET-MAD chose each cell's endings and arrangement. Our DFT code then relaxed all but the semiconductor's middle in r²SCAN (PAW, 480 eV). A barrier joins r²SCAN's Fermi level to the bulk's HSE06 band edges through the electrostatic potential in that middle, with spin–orbit coupling in the valence edge. It is the named face's, and the interface energy is the mean of that face's and the opposite one's. The interface energy is against the bulk semiconductor and the strained contact, whose strain energy is the learned potential's, at the chemical potentials given, which are in the middle of any range that is left free, and against the pure element for any added atoms. That with no reservoir has each cell at the potentials that favour it least, of those that the two crystals allow. A relaxation has settled once its forces are under 0.12 eV/Å and the next step promises under 0.03 eV, or once they are under 0.35 eV/Å and two steps have gained under 0.03 eV.", "check_against_measurements": {"summary": "This method failed its comparison with measurements on such contacts. Against 8 published barriers of cleanly laid or reacted contacts on bare 6H-SiC, it was 0.39 eV off (root mean square), and 0.18 eV too high on average. Seven more, on oxygen-covered 3C-SiC, were 0.71 eV too low. Over all 15, the difference between two contacts was 0.51 eV off, which is worse than the 0.41 eV of predicting none, and had the right sign in only 12 of 23 pairs that differ by 0.2 eV or more. Most compounds, and interface energies, are unchecked. The calculated gaps are 0.11 to 0.14 eV under the measured ones in Hara's thesis (Kyoto University). So these values are this method's, and aren't known to be a real contact's.", "properties": {}}, "notes": ["with one cell, the barrier is that of the arrangement found, and another search could give a different one", "on this polar face the barrier is rough, as the potential's slope in the semiconductor's middle is followed in a straight line to the face", "every interface is clean and at 0 K; the search lets the outer 3 to 4 Å of each crystal mix, which for a reactive metal can take up most or all of the contact, as that may be only 11 Å thick", "the search is short and can miss the lowest arrangement, and the barriers have no image lowering or band bending", "the k-mesh is shifted to leave out the zone's centre, so states at a band's very edge aren't sampled; a negative barrier means that the Fermi level lies in the band, and its size is rough", "VASP supplied the band edges' small steps from the k-mesh to the true extrema, and the spin–orbit shift", "the learned potential has no spin; in r²SCAN the moments were set parallel and no other order was tried, though the real crystal may be antiferromagnetic or nonmagnetic", "the search could add or remove outer atoms, so the element that meets the contact needn't be the one that usually ends this face"], "caution": "Some of these results are doubtful; see the notes after them.", "electron_barrier_eV": 1.05, "hole_barrier_eV": 2.09, "hse06_band_gap_eV": 3.14, "interface_energy_J_per_m2": 2.59, "interface_energy_with_no_reservoir_J_per_m2": 3.26, "values_are": "means over the cells", "cells_without_a_result": 0, "barrier_standard_error_eV": 0.27, "barrier_standard_error_is": "from the 0.27 eV by which such a contact's cells usually scatter", "chemical_potentials_against_the_elements_eV": {"Si": -0.36, "C": -0.36, "Ta": -0.51, "Co": -0.26, "Ga": -0.51}, "cells": [{"contact_face": "(111)", "contact_strains_percent": [-2.7, -2.7], "area_angstrom2": 57.4, "formula": "C63Co31Ga16Si70Ta12", "electron_barrier_eV": 1.05, "hole_barrier_eV": 2.09, "interface_energy_J_per_m2": 2.59, "rough_electron_barrier_at_the_opposite_face_eV": 1.35, "k_mesh": [4, 4, 1], "largest_force_eV_per_angstrom": 0.773, "relaxation_settled": false, "thickest_mixed_layer_angstrom": 0.0, "contact_atoms": 59, "contact_atoms_over_3.6_angstrom_from_the_semiconductors": 36, "structure_from_the_learned_potential": {"lattice_angstrom": [[-1.538, 7.991, 0.0], [-6.152, -5.327, 0.0], [-3.364, 0.875, 37.621]], "species": ["Ta", "Ta", "Ta", "Ta", "Co", "Co", "Ga", "Ga", "Ga", "Ga", "Co", "Co", "Co", "Co", "Co", "Co", "Si", "Si", "Si", "Si", "Si", "Si", "Si", "C", "C", "C", "C", "C", "C", "C", "Si", "Si", "Si", "Si", "Si", "Si", "Si", "C", "C", "C", "C", "C", "C", "C", "Si", "Si", "Si", "Si", "Si", "Si", "Si", "C", "C", "C", "C", "C", "C", "C", "Si", "Si", "Si", "Si", "Si", "Si", "Si", "C", "C", "C", "C", "C", "C", "C", "Si", "Si", "Si", "Si", "Si", "Si", "Si", "C", "C", "C", "C", "C", "C", "C", "Si", "Si", "Si", "Si", "Si", "Si", "Si", "C", "C", "C", "C", "C", "C", "C", "Si", "Si", "Si", "Si", "Si", "Si", "Si", "C", "C", "C", "C", "C", "C", "C", "Si", "Si", "Si", "Si", "Si", "Si", "Si", "C", "C", "C", "C", "C", "C", "C", "Si", "Si", "Si", "Si", "Si", "Si", "Si", "C", "C", "C", "C", "C", "C", "C", "Si", "Si", "Si", "Si", "Si", "Si", "Si", "Co", "Co", "Co", "Ga", "Ga", "Ga", "Ga", "Co", "Co", "Co", "Co", "Ta", "Ta", "Ta", "Ta", "Co", "Co", "Co", "Co", "Ga", "Ga", "Ga", "Ga", "Co", "Co", "Co", "Co", "Ta", "Ta", "Ta", "Ta", "Co", "Co", "Co", "Co", "Ga", "Ga", "Ga", "Ga", "Co", "Co", "Co", "Co"], "cartesian_positions_angstrom": [[-5.731, 1.818, -16.268], [-2.165, 0.38, -16.169], [-2.901, 4.515, -16.258], [-4.885, -2.164, -16.157], [-6.621, -0.392, -15.633], [-5.784, -4.406, -15.609], [-1.382, 2.658, -15.007], [-2.125, 6.701, -14.68], [-5.019, 3.934, -14.641], [-4.436, 0.049, -14.491], [-2.922, -1.694, -13.738], [-6.105, 1.65, -13.667], [-1.281, 0.768, -13.613], [-1.937, 4.526, -13.642], [-5.733, -1.966, -13.61], [-3.461, 2.169, -13.7], [-1.528, 2.656, -12.35], [-7.396, 2.846, -12.259], [-6.316, -0.146, -12.358], [-2.911, 0.144, -12.354], [-3.358, 5.143, -12.18], [-4.346, -2.848, -12.172], [-4.871, 2.852, -12.153], [-1.536, 2.658, -10.436], [-3.077, 0.025, -10.461], [-7.663, 2.661, -10.396], [-6.166, -0.022, -10.445], [-3.103, 5.308, -10.346], [-4.579, -2.654, -10.321], [-4.64, 2.654, -10.31], [-1.54, -0.879, -9.806], [-3.074, 1.782, -9.783], [-1.54, 4.422, -9.78], [-4.61, -0.874, -9.8], [-6.144, -3.544, -9.768], [-6.163, 1.744, -9.747], [-4.624, 4.427, -9.67], [-1.542, -0.884, -7.904], [-3.071, 1.774, -7.889], [-1.538, 4.432, -7.89], [-4.61, -0.876, -7.899], [-6.153, -3.553, -7.882], [-6.161, 1.76, -7.866], [-4.614, 4.434, -7.818], [-1.538, 0.887, -7.249], [-6.146, -1.773, -7.253], [-1.548, 6.208, -7.247], [-4.611, 0.888, -7.244], [-3.078, -1.767, -7.241], [-3.068, 3.544, -7.23], [-6.16, 3.542, -7.228], [-1.537, 0.887, -5.354], [-3.07, 3.547, -5.344], [-6.148, -1.774, -5.357], [-1.544, 6.212, -5.353], [-3.076, -1.771, -5.35], [-4.612, 0.889, -5.352], [-6.156, 3.547, -5.343], [-6.152, -3.551, -4.723], [-1.535, 4.438, -4.722], [-4.613, -0.886, -4.722], [-6.155, 1.772, -4.723], [-1.539, -0.888, -4.722], [-3.074, 1.772, -4.721], [-4.613, 4.439, -4.725], [-6.152, -3.552, -2.836], [-1.538, 4.44, -2.836], [-4.614, -0.888, -2.836], [-6.152, 1.776, -2.836], [-1.538, -0.888, -2.836], [-3.076, 1.776, -2.836], [-4.614, 4.44, -2.836], [-4.614, -2.664, -2.205], [-6.152, 0.0, -2.205], [-3.076, 0.0, -2.205], [-4.614, 2.664, -2.205], [0.0, 0.0, -2.205], [-1.538, 2.664, -2.205], [-3.076, 5.327, -2.205], [-4.614, -2.664, -0.312], [-6.152, 0.0, -0.312], [-3.076, 0.0, -0.312], [-4.614, 2.664, -0.312], [0.0, 0.0, -0.312], [-1.538, 2.664, -0.312], [-3.076, 5.327, -0.312], [-6.152, -3.552, 0.312], [-1.538, 4.44, 0.312], [-4.614, -0.888, 0.312], [-6.152, 1.776, 0.312], [-1.538, -0.888, 0.312], [-3.076, 1.776, 0.312], [-4.614, 4.44, 0.312], [-6.152, -3.552, 2.199], [-1.538, 4.44, 2.199], [-4.614, -0.888, 2.199], [-6.152, 1.776, 2.199], [-1.538, -0.888, 2.199], [-3.076, 1.776, 2.199], [-4.614, 4.44, 2.199], [-1.538, 0.888, 2.83], [-3.076, 3.552, 2.83], [-6.152, -1.776, 2.83], [-1.538, 6.215, 2.83], [-3.076, -1.776, 2.83], [-4.614, 0.888, 2.83], [-6.152, 3.552, 2.83], [-1.538, 0.885, 4.725], [-3.071, 3.554, 4.725], [-6.154, -1.775, 4.734], [-1.537, 6.216, 4.736], [-3.074, -1.772, 4.734], [-4.616, 0.892, 4.725], [-6.149, 3.551, 4.734], [-6.156, -3.557, 5.342], [-1.539, 4.443, 5.356], [-4.616, -0.88, 5.342], [-6.152, 1.774, 5.356], [-1.534, -0.887, 5.356], [-3.075, 1.777, 5.333], [-4.605, 4.44, 5.343], [-3.075, 1.778, 7.217], [-6.16, -3.558, 7.236], [-4.602, 4.438, 7.236], [-4.616, -0.874, 7.236], [-1.531, -0.881, 7.268], [-1.545, 4.445, 7.269], [-6.15, 1.769, 7.268], [-4.614, -2.661, 7.806], [-3.074, 0.018, 7.857], [-1.552, 2.659, 7.857], [-4.599, 2.656, 7.857], [-7.678, 2.668, 7.892], [-3.083, 5.339, 7.894], [-6.156, -0.009, 7.894], [-4.614, -2.661, 9.663], [-3.078, 0.037, 9.754], [-1.568, 2.65, 9.755], [-4.584, 2.647, 9.756], [-3.077, 5.329, 9.828], [-1.543, 7.993, 9.828], [-6.154, 0.002, 9.83], [-4.673, 4.435, 10.324], [-6.127, -3.499, 10.323], [-4.58, -0.933, 10.326], [-3.074, 1.778, 10.469], [-1.57, -0.837, 10.425], [-1.568, 4.392, 10.428], [-6.098, 1.78, 10.419], [-6.13, -0.691, 11.983], [-7.078, 3.034, 11.986], [-3.694, 5.664, 11.981], [-0.673, 2.296, 12.705], [-3.831, -0.556, 12.718], [-4.722, 3.59, 12.717], [-1.534, 6.221, 12.834], [-1.57, -0.045, 13.433], [-2.248, 3.993, 13.429], [-5.418, 1.383, 13.501], [-4.613, -2.664, 13.724], [-3.073, 1.778, 14.053], [-6.152, -0.849, 14.437], [-6.96, 3.096, 14.444], [-3.803, 5.751, 14.428], [-1.528, 6.22, 15.439], [-4.608, 3.509, 15.198], [-0.815, 2.243, 15.182], [-3.809, -0.423, 15.208], [-2.302, 4.007, 16.101], [-5.385, 1.332, 16.126], [-1.526, 0.002, 16.094], [-4.614, -2.665, 16.173], [-3.069, 1.777, 16.527], [-6.15, -0.879, 17.07], [-3.834, 5.787, 17.025], [-6.926, 3.098, 17.081], [-3.809, -0.339, 17.813], [-0.864, 2.211, 17.79], [-4.535, 3.476, 17.799], [-1.529, 6.214, 17.932], [-2.286, 4.024, 18.864], [-5.39, 1.331, 18.912], [-1.512, -0.006, 18.793], [-4.61, -2.669, 18.679], [-3.072, 1.782, 19.549], [-6.108, -0.897, 19.603], [-3.886, 5.781, 19.555], [-6.873, 3.142, 19.629], [-3.807, -0.408, 20.423], [-0.794, 2.219, 20.317], [-4.554, 3.568, 20.304], [-1.581, 6.212, 20.411]]}, "structure_relaxed_in_r2scan": {"lattice_angstrom": [[-1.538, 7.991, 0.0], [-6.152, -5.327, 0.0], [-3.356, 0.835, 37.648]], "species": ["Ta", "Ta", "Ta", "Ta", "Co", "Co", "Ga", "Ga", "Ga", "Ga", "Co", "Co", "Co", "Co", "Co", "Co", "Si", "Si", "Si", "Si", "Si", "Si", "Si", "C", "C", "C", "C", "C", "C", "C", "Si", "Si", "Si", "Si", "Si", "Si", "Si", "C", "C", "C", "C", "C", "C", "C", "Si", "Si", "Si", "Si", "Si", "Si", "Si", "C", "C", "C", "C", "C", "C", "C", "Si", "Si", "Si", "Si", "Si", "Si", "Si", "C", "C", "C", "C", "C", "C", "C", "Si", "Si", "Si", "Si", "Si", "Si", "Si", "C", "C", "C", "C", "C", "C", "C", "Si", "Si", "Si", "Si", "Si", "Si", "Si", "C", "C", "C", "C", "C", "C", "C", "Si", "Si", "Si", "Si", "Si", "Si", "Si", "C", "C", "C", "C", "C", "C", "C", "Si", "Si", "Si", "Si", "Si", "Si", "Si", "C", "C", "C", "C", "C", "C", "C", "Si", "Si", "Si", "Si", "Si", "Si", "Si", "C", "C", "C", "C", "C", "C", "C", "Si", "Si", "Si", "Si", "Si", "Si", "Si", "Co", "Co", "Co", "Ga", "Ga", "Ga", "Ga", "Co", "Co", "Co", "Co", "Ta", "Ta", "Ta", "Ta", "Co", "Co", "Co", "Co", "Ga", "Ga", "Ga", "Ga", "Co", "Co", "Co", "Co", "Ta", "Ta", "Ta", "Ta", "Co", "Co", "Co", "Co", "Ga", "Ga", "Ga", "Ga", "Co", "Co", "Co", "Co"], "cartesian_positions_angstrom": [[-5.729, 1.832, -16.3], [-2.157, 0.396, -16.224], [-2.899, 4.544, -16.279], [-4.884, -2.127, -16.208], [-6.617, -0.379, -15.618], [-5.8, -4.385, -15.59], [-1.399, 2.679, -15.03], [-2.116, 6.725, -14.706], [-5.021, 3.955, -14.669], [-4.412, 0.068, -14.53], [-2.919, -1.686, -13.752], [-6.078, 1.657, -13.679], [-1.247, 0.8, -13.63], [-1.902, 4.559, -13.645], [-5.718, -1.988, -13.638], [-3.444, 2.176, -13.713], [-1.538, 2.677, -12.368], [-7.384, 2.833, -12.271], [-6.285, -0.133, -12.369], [-2.893, 0.149, -12.392], [-3.373, 5.126, -12.204], [-4.328, -2.825, -12.19], [-4.851, 2.849, -12.162], [-1.537, 2.652, -10.449], [-3.068, 0.035, -10.486], [-7.668, 2.663, -10.402], [-6.154, -0.017, -10.45], [-3.1, 5.296, -10.361], [-4.579, -2.649, -10.336], [-4.644, 2.665, -10.309], [-1.544, -0.887, -9.823], [-3.08, 1.784, -9.797], [-1.529, 4.421, -9.802], [-4.598, -0.868, -9.808], [-6.14, -3.542, -9.78], [-6.164, 1.751, -9.757], [-4.627, 4.438, -9.679], [-1.529, -0.886, -7.91], [-3.073, 1.781, -7.892], [-1.544, 4.426, -7.902], [-4.604, -0.87, -7.896], [-6.163, -3.549, -7.886], [-6.165, 1.772, -7.872], [-4.609, 4.434, -7.826], [-1.545, 0.886, -7.253], [-6.146, -1.767, -7.262], [-1.539, 6.201, -7.252], [-4.618, 0.896, -7.251], [-3.071, -1.765, -7.253], [-3.069, 3.546, -7.227], [-6.162, 3.553, -7.238], [-1.539, 0.889, -5.352], [-3.068, 3.545, -5.332], [-6.142, -1.772, -5.36], [-1.546, 6.214, -5.352], [-3.073, -1.771, -5.355], [-4.618, 0.889, -5.353], [-6.158, 3.552, -5.347], [-6.153, -3.549, -4.727], [-1.531, 4.439, -4.726], [-4.607, -0.885, -4.726], [-6.157, 1.778, -4.727], [-1.539, -0.885, -4.725], [-3.079, 1.769, -4.723], [-4.614, 4.44, -4.729], [-6.152, -3.552, -2.836], [-1.538, 4.44, -2.836], [-4.614, -0.888, -2.836], [-6.152, 1.776, -2.836], [-1.538, -0.888, -2.836], [-3.076, 1.776, -2.836], [-4.614, 4.44, -2.836], [-4.614, -2.664, -2.205], [-6.152, 0.0, -2.205], [-3.076, 0.0, -2.205], [-4.614, 2.664, -2.205], [0.0, 0.0, -2.205], [-1.538, 2.664, -2.205], [-3.076, 5.327, -2.205], [-4.614, -2.664, -0.312], [-6.152, 0.0, -0.312], [-3.076, 0.0, -0.312], [-4.614, 2.664, -0.312], [0.0, 0.0, -0.312], [-1.538, 2.664, -0.312], [-3.076, 5.327, -0.312], [-6.152, -3.552, 0.312], [-1.538, 4.44, 0.312], [-4.614, -0.888, 0.312], [-6.152, 1.776, 0.312], [-1.538, -0.888, 0.312], [-3.076, 1.776, 0.312], [-4.614, 4.44, 0.312], [-6.152, -3.552, 2.199], [-1.538, 4.44, 2.199], [-4.614, -0.888, 2.199], [-6.152, 1.776, 2.199], [-1.538, -0.888, 2.199], [-3.076, 1.776, 2.199], [-4.614, 4.44, 2.199], [-1.538, 0.888, 2.83], [-3.076, 3.552, 2.83], [-6.152, -1.776, 2.83], [-1.538, 6.215, 2.83], [-3.076, -1.776, 2.83], [-4.614, 0.888, 2.83], [-6.152, 3.552, 2.83], [-1.54, 0.876, 4.722], [-3.065, 3.548, 4.723], [-6.152, -1.775, 4.735], [-1.538, 6.215, 4.728], [-3.071, -1.778, 4.732], [-4.621, 0.908, 4.723], [-6.14, 3.547, 4.731], [-6.154, -3.563, 5.335], [-1.538, 4.445, 5.364], [-4.612, -0.871, 5.332], [-6.161, 1.774, 5.37], [-1.532, -0.892, 5.367], [-3.071, 1.774, 5.344], [-4.597, 4.435, 5.349], [-3.071, 1.777, 7.22], [-6.15, -3.563, 7.218], [-4.6, 4.441, 7.233], [-4.624, -0.881, 7.216], [-1.533, -0.871, 7.272], [-1.548, 4.431, 7.268], [-6.133, 1.764, 7.274], [-4.612, -2.663, 7.806], [-3.085, 0.015, 7.856], [-1.542, 2.648, 7.862], [-4.591, 2.659, 7.865], [-7.665, 2.665, 7.895], [-3.079, 5.344, 7.892], [-6.158, -0.02, 7.9], [-4.608, -2.665, 9.65], [-3.073, 0.024, 9.748], [-1.567, 2.64, 9.756], [-4.573, 2.651, 9.755], [-3.075, 5.328, 9.804], [-1.53, 7.992, 9.809], [-6.15, 0.0, 9.818], [-4.684, 4.433, 10.333], [-6.118, -3.481, 10.338], [-4.565, -0.951, 10.334], [-3.075, 1.765, 10.464], [-1.56, -0.831, 10.433], [-1.577, 4.386, 10.437], [-6.076, 1.772, 10.439], [-6.116, -0.734, 11.948], [-7.112, 3.019, 11.939], [-3.672, 5.649, 11.94], [-0.697, 2.266, 12.724], [-3.798, -0.542, 12.713], [-4.655, 3.572, 12.712], [-1.514, 6.202, 12.806], [-1.536, -0.04, 13.438], [-2.235, 3.988, 13.426], [-5.367, 1.375, 13.328], [-4.598, -2.681, 13.425], [-3.073, 1.762, 14.122], [-6.116, -0.866, 14.4], [-6.905, 3.086, 14.387], [-3.808, 5.748, 14.398], [-1.515, 6.206, 15.349], [-4.584, 3.523, 15.24], [-0.769, 2.223, 15.226], [-3.8, -0.442, 15.249], [-2.281, 3.99, 16.098], [-5.356, 1.324, 16.1], [-1.512, -0.002, 16.095], [-4.593, -2.671, 16.14], [-3.048, 1.769, 16.732], [-6.128, -0.888, 17.019], [-3.816, 5.775, 16.996], [-6.898, 3.094, 17.008], [-3.808, -0.404, 17.837], [-0.786, 2.206, 17.819], [-4.56, 3.513, 17.823], [-1.514, 6.211, 17.879], [-2.274, 4.003, 18.795], [-5.374, 1.324, 18.815], [-1.508, -0.01, 18.758], [-4.597, -2.673, 18.732], [-3.062, 1.771, 19.575], [-6.104, -0.9, 19.592], [-3.857, 5.765, 19.564], [-6.864, 3.121, 19.631], [-3.794, -0.422, 20.444], [-0.776, 2.21, 20.352], [-4.548, 3.549, 20.334], [-1.552, 6.202, 20.382]]}}], "notes_on_the_results": {"notes": ["the relaxation of cell 1 stopped before it had settled, so those values aren't a fully relaxed interface's", "the search could add or remove atoms at the chemical potentials given, as if from a reservoir, and the interface energy includes what that gained; had the two crystals been their only source, with pure elements left over, the same cells would give 3.26 J/m², or less if those elements reacted in turn"]}, "run_times": ["structure search with the learned potential PET-MAD (192 atoms): 689 s on 16 vCPUs (Intel Xeon).", "r²SCAN relaxation in our DFT code (192 atoms): 5,250 s on 16 vCPUs (Intel Xeon).", "r²SCAN single point in our DFT code (192 atoms): 5,595 s on 16 vCPUs (Intel Xeon)."]}